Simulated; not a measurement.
{"formula": "FeP5O15", "space_group": "P2_1/m", "property": "magnetic ground state among collinear orders", "method": {"name": "r²SCAN+U+rVV10 (U = 2.5 eV on Fe)", "program": "dft", "known_error": "On oxides and halides with a U in our tests, it told rightly whether a magnet has a net moment or is an antiferromagnet in 158 of 184, missed measured ordered moments by 0.3 μB on average, and gave an order to 10 of 11 that really have none. Its competing phases and elements may have used any of our builds. Put on one zero, their energies agreed within 0.13 meV per atom in nine of ten, but about one magnetic run in fifty ended in another state."}, "notes": ["The moments are spins alone, and a site's is that within a sphere whose radius is about 0.4 of its atom's shortest bond.", "A label such as O1 counts that element's sites, in the structure's order.", "In our tests on oxides, the gap in r²SCAN with a U missed measured ones by 0.5 eV on average, and was about as often too wide as too narrow."], "caution": "Some of these results are doubtful; see the notes after them.", "values": {"magnetic_order": "ferromagnetic", "kind_of_order_is_decided_in_this_method": true, "net_moment_μB_per_formula_unit": 7.0, "magnetisation_T": 0.28, "site_moments_μB": {"Fe": 4.09, "O1": 0.38, "O3": 0.35, "O4": 0.06, "O5": 0.07, "O6": 0.07, "O8": 0.37}, "list_of_orders": [{"order": "parallel spins", "energy_meV_per_magnetic_atom": 0}, {"order": "spins opposed in all of the Fe–Fe pairs at 5.06 Å, none at 6.80 Å and all at 8.84 Å", "energy_meV_per_magnetic_atom": 5.5}, {"order": "spins opposed in none of the Fe–Fe pairs at 5.06 Å, all at 6.80 Å and none at 8.84 Å", "energy_meV_per_magnetic_atom": 6.6}, {"order": "spins opposed in all of the Fe–Fe pairs at 5.06 Å, half at 6.80 Å and none at 8.84 Å", "energy_meV_per_magnetic_atom": 266}]}, "structure": {"cell": {"a": 5.062, "b": 13.595, "c": 8.843, "beta": 105.73}, "sites": [["Fe", "2a", 0, 0, 0], ["P", "2e", 0.453, 0.25, 0.5104], ["P", "4f", 0.418, 0.0741, 0.3241], ["P", "4f", 0.4747, 0.6408, 0.97], ["O", "2e", 0.4149, 0.25, 0.6729], ["O", "2e", 0.4184, 0.25, -0.0033], ["O", "2e", 0.7574, 0.25, 0.5315], ["O", "4f", 0.1808, 0.018, 0.2273], ["O", "4f", 0.2018, 0.6284, 1.0006], ["O", "4f", 0.2972, 0.075, 0.9454], ["O", "4f", 0.2982, 0.1613, 0.407], ["O", "4f", 0.3488, 0.5213, 0.5602], ["O", "4f", 0.429, 0.6332, 0.7833]], "relaxed_in": "r²SCAN+U+rVV10 (U = 2.5 eV on Fe)", "starting_structure": "a calculated one from the Alexandria database"}, "ground_state": {"method": "r²SCAN+U+rVV10", "program": "dft", "energy_above_hull_meV_per_atom": 126}, "notes_on_the_results": {"notes": ["By their coarse meshes of k-points, the list's energies can be several meV off.", "This is the lowest state found from 13 collinear starts. The list's distances and energies, per Fe, are from rougher runs with fewer k-points, on the structure relaxed from parallel spins. With the two compared states relaxed and with the full k-points, the best other state lies 5.2 meV per Fe higher. The list leaves out further states, from +268 up. In the list, the state at +266 is a metal."]}}